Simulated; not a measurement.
{"formula": "C21H13ClO", "space_group": "P-1", "property": "effective masses", "method": {"name": "r²SCAN+rVV10 without spin–orbit coupling or phonons, as the bare bands' conductivity masses, averaged over each edge's carriers at 300 K", "program": "The DFT code and BoltzTraP2 26.3.1"}, "notes": ["A carrier's mass is the harmonic mean over directions.", "The distance to the next band is the least at one k-point, among the states within 0.1 eV of the edge.", "A density-of-states mass gives the effective density of states at 300 K, and can lie under the conductivity mass where a band isn't parabolic.", "Coordinates of k are in the reciprocal axes of the conventional cell.", "The remaining notes are on the crystal's structure and ground state.", "In a crystal of molecules, the gap in r²SCAN+rVV10 was typically 35 to 45% narrower than by G₀W₀ in our tests."], "caution": "Some of these results are doubtful; see the notes after them.", "structure": {"cell": {"a": 7.567, "b": 8.135, "c": 12.612, "alpha": 81.06, "beta": 81.79, "gamma": 69.58}, "sites": [["C", "2i", 0.0514, 0.2266, 0.4604], ["C", "2i", 0.096, 0.7031, 0.3216], ["C", "2i", 0.0913, 0.1646, 0.6573], ["C", "2i", 0.1143, 0.1903, 0.3539], ["C", "2i", 0.1172, 0.6182, 0.5205], ["C", "2i", 0.1453, 0.1144, 0.5468], ["C", "2i", 0.1885, 0.6864, 0.2172], ["C", "2i", 0.1952, 0.5972, 0.4078], ["C", "2i", 0.1957, 0.3207, 0.8484], ["C", "2i", 0.2082, 0.3686, 0.9472], ["C", "2i", 0.2168, 0.1457, 0.8372], ["C", "2i", 0.2174, 0.0911, 0.7321], ["C", "2i", 0.2433, 0.2435, 0.0374], ["C", "2i", 0.2526, 0.0232, 0.9293], ["C", "2i", 0.2662, 0.0418, 0.332], ["C", "2i", 0.2662, 0.0693, 0.0284], ["C", "2i", 0.2953, 0.9614, 0.5224], ["C", "2i", 0.3692, 0.5672, 0.1993], ["C", "2i", 0.355, 0.9251, 0.4171], ["C", "2i", 0.377, 0.4762, 0.3888], ["C", "2i", 0.4647, 0.4604, 0.2854], ["H", "2i", 0.0392, 0.2818, 0.29], ["H", "2i", 0.1202, 0.7703, 0.1491], ["H", "2i", 0.1723, 0.4162, 0.7771], ["H", "2i", 0.1895, 0.5047, 0.9544], ["H", "2i", 0.2545, 0.2816, 0.1142], ["H", "2i", 0.2951, -0.0319, 0.0965], ["H", "2i", 0.3159, 0.0133, 0.2498], ["H", "2i", 0.344, -0.017, 0.7105], ["H", "2i", 0.3673, 0.8686, 0.5865], ["H", "2i", 0.4376, 0.5607, 0.1177], ["H", "2i", 0.4481, 0.4002, 0.4581], ["H", "2i", 0.392, 0.6296, 0.7284], ["H", "2i", 0.4722, 0.806, 0.4005], ["O", "2i", 0.196, 0.5153, 0.5955], ["Cl", "2i", 0.2764, 0.805, 0.9203]], "relaxed_in": "r²SCAN+rVV10", "starting_structure": "a measured one from the Crystallography Open Database"}, "values": {"electron_mass_mₑ": 2.9, "electron_masses_by_direction_mₑ": {"at 16° from the normal to the bc plane": 1.7, "at 14° from b": 3.0, "at 8° from the normal to the ab plane": 9.9}, "electron_density_of_states_mass_mₑ": 2.7, "effective_density_of_conduction_states_at_300_K_per_cm3": 1.1e+20, "conduction_bottom_at": "zone-boundary point k = (0, 0, 0.5)", "distance_to_the_next_conduction_band_eV": 0.46, "hole_mass_mₑ": 6.6, "hole_masses_by_direction_mₑ": {"at 16° from the normal to the bc plane": 3.2, "at 16° from b": 8.9, "at 4° from the normal to the ab plane": 36}, "hole_density_of_states_mass_mₑ": 5.7, "effective_density_of_valence_states_at_300_K_per_cm3": 3.4e+20, "valence_top_at": "Γ", "distance_to_the_next_valence_band_eV": 0.07}, "ground_state": {"method": "r²SCAN+rVV10", "program": "dft", "energy_above_hull_meV_per_atom": 206, "magnetic_order": "none"}, "notes_on_the_results": {"notes": ["The remaining notes are on the crystal's structure and ground state.", "Its volume ends 7% smaller than in the measured structure from which it began. The calculation leaves out thermal and zero-point expansion."], "on_the_method": {"known_error": "We have no test on crystals of molecules or on bands as narrow as its holes', whose masses depend strongly on the functional, and whose real carriers often hop as small polarons."}}, "run_times": {"this_property": ["r²SCAN+rVV10 single point with band energies, 5 runs (72 atoms, 18 k-points): from 37 s (bands at 46 k-points) to 2.8 min (bands at 320 k-points) on 16 vCPUs (Intel Xeon), summing to 7.3 min.", "BoltzTraP2, band interpolation and Boltzmann transport (72 atoms, 4 bands, 452 irreducible k-points): 3 s on 4 vCPUs (Intel Xeon).", "Together these used 1.9 vCPU-hours."]}}